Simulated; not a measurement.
{"formula": "La2Pd2Cu3", "space_group": "C2/m", "property": "plasma frequency and Fermi velocity", "method": {"name": "r²SCAN", "program": "The DFT code and BoltzTraP2 26.3.1", "known_error": "In our tests on 28 metals, its plasma frequencies missed the measured ones by 13% in the median and were mostly too high, most of all in the magnets Fe and FeSn, at 1.7 and 2.6 times the measured."}, "notes": ["BoltzTraP2 interpolated the bands from 1171 irreducible k-points. The sums over the Fermi surface are at 300 K, without spin–orbit coupling. The plasma frequency is Drude's, unscreened. All electrons are taken to have one mean free path λ, which isn't calculated. Correlations that make electrons heavier are left out."], "values": {"plasma_frequency_eV": 3.89, "rms_fermi_velocity_1e5_m_per_s": 5.15, "resistivity_times_mean_free_path_1e-16_ohm_m2": 17.4, "lowest_plasma_frequency_eV": 2.54, "highest_plasma_frequency_eV": 4.61, "resistivity_times_mean_free_path_along_best_axis_1e-16_ohm_m2": 12.7, "resistivity_times_mean_free_path_along_worst_axis_1e-16_ohm_m2": 37.7}, "structure": {"cell": {"a": 10.287, "b": 4.314, "c": 6.574, "beta": 104.93}, "sites": [["La", "4i", 0.3364, 0, 0.2723], ["Pd", "4i", 0.3859, 0, 0.809], ["Cu", "2a", 0, 0, 0], ["Cu", "4i", 0.0674, 0, 0.3791]], "relaxed_in": "r²SCAN", "starting_structure": "a calculated one from the Alexandria database"}, "ground_state": {"method": "r²SCAN", "program": "dft", "energy_above_hull_meV_per_atom": 52, "magnetic_order": "none"}, "notes_on_the_results": {"notes": ["The plasma frequency is 4.61 eV along b, 4.21 at 7° from the normal to the ab plane and 2.54 at 7° from a, with a root mean square of 3.89. On their own k-mesh, these sums have 0.44 states per eV and atom at the Fermi level.", "The resistivity times λ is 12.7 × 10⁻¹⁶ Ω m² along b, 14.8 at 7° from c and 37.7 at 7° from the normal to the bc plane, with a harmonic mean of 17.4."]}, "run_times": {"this_property": ["r²SCAN single point with band energies, 5 runs (7 atoms, 300 k-points): from 10 s (bands at 164 k-points) to 27 s (bands at 1,171 k-points) on 16 vCPUs (AMD EPYC), summing to 83 s.", "BoltzTraP2, band interpolation and Boltzmann transport, 3 runs (7 atoms, 4 bands): from 3 s (164 irreducible k-points) to 6 s (1,171 irreducible k-points) on 4 vCPUs (Intel Xeon), summing to 13 s.", "Together these used 23 vCPU-minutes."]}}